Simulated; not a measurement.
{"formula": "InS", "space_group": "R3m", "property": "point defect", "of": {"defect": "S vacancy", "site": ["S", "3a", 0, 0, 0.4959]}, "method": {"name": "HSE06 supercell at one k-point, with the atoms held where r²SCAN+rVV10 left them after a search in PBEsol, and corrected for its size", "program": "VASP 6.6.1, with our DFT code for the band gap and the permittivities, and pydefect 0.10.1 for the correction", "known_error": "Seven anion vacancies' levels were 0.5 eV from measured ones on average."}, "notes": ["Charges from +2 to −2 were calculated, in a supercell of 48 atoms whose images lie 11.4 Å apart. There, at one mean-value k-point, away from Γ, VASP relaxed 16 defect structures with PBEsol, and then, with r²SCAN+rVV10, the best at each charge that the defect held. A relaxation stops, often at its first step in the second functional, once it is predicted to gain under 4 meV more in the first or 8 meV in the second, and that gain is counted. One that runs out of steps may have up to 50 meV left. The size correction (after Kumagai and Oba) uses a static permittivity of 6.7 to 9.8 by axis. Of two sites it is on the one that is lowest at a charge of 0, by 0.03 eV in PBEsol. Its other charges were started only there, and on another site its levels may differ.", "The remaining notes are on the crystal's structure and ground state.", "The gap in r²SCAN+rVV10 is typically 20 to 30% too narrow, by our tests."], "caution": "Some of these results are doubtful; see the notes after them.", "structure": {"cell": {"a": 3.869, "c": 24.354}, "sites": [["In", "3a", 0, 0, 0], ["In", "3a", 0, 0, 0.1146], ["S", "3a", 0, 0, 0.2853], ["S", "3a", 0, 0, 0.4959]], "relaxed_in": "r²SCAN+rVV10", "starting_structure": "a calculated one from the Open Quantum Materials Database"}, "values": {"host_band_gap_eV": 1.66, "stable_charges": [0, -1], "transition_levels": [{"charges": "0/-1", "above_valence_band_eV": 1.6, "below_conduction_band_eV": 0.06}]}, "ground_state": {"method": "r²SCAN+rVV10", "program": "our DFT code", "energy_above_hull_meV_per_atom": 14, "magnetic_order": "none"}, "notes_on_the_results": {"notes": ["VASP then ran HSE06 on three of the defect's structures and on the perfect cell, with the atoms held. Those are the states that were stable in r²SCAN or might become so, and the hybrid hasn't tested any other charge. The valence-band top is the perfect cell's highest level, moved by r²SCAN's step from its k-point to the true top, and the gap of 1.7 eV is HSE06's by our DFT code.", "As the Fermi level rises through the gap, the defect's charge goes from 0 to −1. (0/−1) lies 1.60 eV above the valence-band top and 0.06 eV below the conduction-band bottom. No positive state was found to be stable in the gap.", "Counting from the valence-band top, the study from r²SCAN+rVV10's energies, in the same gap, has (0/−1) at 1.48 eV.", "At a charge of 0, its 3 nearest In (at first 2.52 Å away) move about 0.3 Å inwards. At a charge of −1, with one unpaired electron and 50% of the atoms' spin on three In, its 3 nearest In (at first 2.52 Å away) move by 0.3 to 0.5 Å inwards.", "The level (0/−1) lies so near the conduction-band bottom that the charge −1 may not be stable.", "The remaining notes are on the crystal's structure and ground state.", "The crystal lies 14 meV per atom above another structure of this formula, a measured one (COD 1540925) in space group Pnnm."]}, "run_times": {"this_property": ["Our DFT code, r²SCAN single point, 2 runs (4 atoms): 6 s (100 k-points) and 9 s (432 k-points) on 4 vCPUs (AMD EPYC).", "Our DFT code, r²SCAN single point with band energies, 2 runs (4 atoms, 100 k-points): 6 s (bands at 3 k-points) and 9 s (bands at 82 k-points) on 4 vCPUs (AMD EPYC).", "Our DFT code, HSE06 single point with band energies (4 atoms, 196 k-points, bands at 1 k-point): 36 s on 16 vCPUs (AMD EPYC).", "Our DFT code, r²SCAN single point with band energies (4 atoms, 256 k-points, bands at 4 k-points): 6 s on 4 vCPUs (AMD EPYC).", "Our DFT code, r²SCAN DFPT Γ-point phonons, permittivity and Born charges with their ground state (4 atoms, 256 k-points, 1,372-point k-mesh for the density and further k-points of its own for the field's response): 35 s on 16 vCPUs (AMD EPYC).", "pydefect, finite-size charge corrections, 17 runs: 2 to 3 s each on 4 vCPUs, summing to 42 s.", "Its runs, timed or not, include those on the perfect crystal, and the semilocal search for the defect's structures."]}}